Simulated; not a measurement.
{"formula": "Y11Ni4In9", "space_group": "Cmmm", "property": "orbital make-up of the electronic states", "method": {"name": "r²SCAN, with Löwdin's projections of the states", "program": "our DFT code", "known_error": "In our tests on 61 crystals, our DFT code and VASP agreed within 0.05 eV on a centre and 1 point on a share nine times in ten, but another choice of orbitals often changes a share by 10 to 60% of itself, and typically moves a centre by 0.1 eV, or by 0.3 for an early metal's d and 0.7 for a metal's p."}, "notes": ["Our DFT code projects the states on free atoms' orbitals, made orthogonal by Löwdin's method, and our own script averages over energy, so counts and shares are approximate.", "A shell's centre is the mean energy of the middle 80% of its filled states, over all its element's atoms, and its marks are the means around their 10% and 90% points. Its count includes its share of the bonds, so a formally empty shell has one too.", "Energies are from the Fermi level, and states are counted down to −12 eV, or −17 for Y 4d, In 5s and In 5p. A shell may have gaps between its marks, so its centre is a mean and needn't be a level. Weight in a distant band can pull a mark far out, and the centre too.", "Densities of states are of both spins, and are converged to about 5%, except beside narrow peaks and in dips. Those at the Fermi level are averaged over about 0.1 eV, so beside a steep edge they take in its tail.", "The rest of the states lies in shells that aren't named, such as most elements' outer s, or in no orbital, as between the atoms. Most metals' empty p shells aren't projected on, so their neighbours' counts and shares take in part of that weight.", "The d shell of Y is wide enough to take in part of the neighbours' states, so its weight in the filled states and at the Fermi level can be too high.", "These states are calculated without spin–orbit coupling, which would split In 5p."], "structure": {"cell": {"a": 14.408, "b": 21.645, "c": 3.638}, "sites": [["Y", "2a", 0, 0, 0], ["Y", "4g", 0.3124, 0, 0], ["Y", "4i", 0, 0.1611, 0], ["Y", "4i", 0, 0.3746, 0], ["Y", "8p", 0.2477, 0.1686, 0], ["Ni", "8q", 0.1522, 0.3987, 0.5], ["In", "2c", 0.5, 0, 0.5], ["In", "8q", 0.1044, 0.2642, 0.5], ["In", "8q", 0.149, 0.0707, 0.5]], "relaxed_in": "r²SCAN", "starting_structure": "a calculated one from the Materials Project"}, "values": {"filled_shells": {"Y 4d": {"electrons_per_atom": 2.1, "centre_eV": -2.02, "lower_mark_eV": -5.2, "upper_mark_eV": -0.3}, "Ni 3d": {"electrons_per_atom": 8.9, "centre_eV": -1.91, "lower_mark_eV": -2.5, "upper_mark_eV": -1.2}, "In 5s": {"electrons_per_atom": 1.1, "centre_eV": -5.92, "lower_mark_eV": -7.5, "upper_mark_eV": -3.2}, "In 5p": {"electrons_per_atom": 2.3, "centre_eV": -2.22, "lower_mark_eV": -5.2, "upper_mark_eV": -0.6}}, "states_at_the_fermi_level_per_eV_per_atom": 0.52, "mean_states_per_eV_per_atom_in_ranges_from_the_fermi_level": {"−1.5 to 0 eV": 0.71, "−0.3 to 0 eV": 0.51, "0 to 0.3 eV": 0.57, "0 to 1.5 eV": 0.65}, "shares_at_the_fermi_level_percent": {"Y 4d": 60, "In 5p": 20, "Ni 3d": 8, "In 5s": 2, "the rest": 9}, "states_at_the_fermi_level_per_eV_per_atom_of_its_element": {"Y 4d": 0.68, "Ni 3d": 0.26, "In 5s": 0.032, "In 5p": 0.27}}, "ground_state": {"method": "r²SCAN", "program": "our DFT code", "energy_above_hull_meV_per_atom": 0, "magnetic_order": "none"}, "notes_on_the_results": {"notes": ["Within 1.5 eV of the Fermi level the density of states, per eV and atom and averaged over about 0.1 eV, is highest (1.11) at −1.35 eV. It stays above half of that from −2.73 to −0.63 eV, which reaches beyond those 1.5 eV. Within 1.5 eV of the Fermi level it is lowest (0.42) at −0.50 eV."]}, "run_times": {"this_property": ["Our DFT code, r²SCAN single point with density of states, 2 runs (24 atoms, 648-point k-mesh for the density of states, spin-polarised): 6.6 min (90 k-points) and 11 min (375 k-points) on 16 vCPUs (AMD EPYC)."]}}